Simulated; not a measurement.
{"formula": "Ag5Au6", "space_group": "C2/m", "property": "Mössbauer parameters", "of": {"nucleus": "197Au"}, "method": {"name": "r²SCAN", "program": "dft", "known_error": "Those of linear gold(I) were 11 to 38% too small, and those of square-planar gold(III) up to 1.9 mm/s off, most of all where the measured one is near zero."}, "notes": ["Spin–orbit coupling is left out, which can move the gradients at and beside Au. In our tests it moved some heavy elements' by next to nothing, and Bi's in Bi₂Se₃ by over half."], "caution": "Some of these results are doubtful; see the notes after them.", "values": {"sites": {"Au1": {"isomer_shift_mm_per_s": null, "quadrupole_splitting_mm_per_s": -0.67, "Vzz_1e21_V_per_m2": -6.04, "asymmetry": 0.54, "Vzz_axis": "at 33° to its shortest bond (to Au)"}, "Au2": {"isomer_shift_mm_per_s": null, "quadrupole_splitting_mm_per_s": 0.86, "Vzz_1e21_V_per_m2": 7.8, "asymmetry": 0.49, "Vzz_axis": "at 67° to its shortest bond (to Au)"}}}, "structure": {"cell": {"a": 8.248, "b": 10.932, "c": 4.841, "beta": 114.55}, "sites": [["Ag", "2a", 0, 0, 0], ["Ag", "4g", 0, 0.2751, 0], ["Ag", "4h", 0, 0.1365, 0.5], ["Au", "4i", 0.3096, 0, 0.8847], ["Au", "8j", 0.1885, 0.3626, 0.619]], "relaxed_in": "r²SCAN", "starting_structure": "a calculated one from the Alexandria database"}, "ground_state": {"method": "r²SCAN", "program": "dft", "energy_above_hull_meV_per_atom": 62, "magnetic_order": "none"}, "notes_on_the_results": {"notes": ["The parameters are for atoms at rest. Velocities are for the γ ray of 77.3 keV. The splitting has the sign of eQVzz, for the ground level's tabulated quadrupole moment Q of +547 mb (Stone, IAEA, INDC(NDS)-0833, 2021). A site's number counts its element's sites in the structure's order.", "At Au1 the isomer shift comes out as +1.07 mm/s.", "At Au1, a coarser mesh of k-points changes the quadrupole splitting by 0.04 mm/s.", "At Au2 the isomer shift comes out as +0.64 mm/s.", "By Löwdin's projections in the DFT code, Au1's d orbitals hold 9.80 electrons, and dxy + dx²−y² − (dxz + dyz)/2 − dz² is +0.01, with z along the axis of Vzz; Au2's d orbitals hold 9.80 electrons, and dxy + dx²−y² − (dxz + dyz)/2 − dz² is −0.02, with z along the axis of Vzz. These counts move charge from anions to cations, so they compare only between sites with like neighbours, and to about 0.03 electron. A positive imbalance makes Vzz more positive, but uneven p orbitals, which aren't counted, often outweigh it.", "The isomer shift is against a source in Pt, from the density at the nucleus by a straight line that is fitted to the measured shifts of 12 sites. It misses those by nearly a fifth of their range, so the shift isn't given as a value."]}, "run_times": {"this_property": ["r²SCAN single point with electric field gradients (11 atoms, 924 k-points): 57 s on 16 vCPUs (Intel Xeon).", "r²SCAN single point with electric field gradients on a coarser k-mesh as a check (11 atoms, 490 k-points): 1.8 min on 4 vCPUs (Intel Xeon).", "r²SCAN single point (11 atoms, 490 k-points): 41 s on 16 vCPUs (Intel Xeon).", "Together these used 33 vCPU-minutes."]}}